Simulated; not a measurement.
{"formula": "La2Rh4PdAs3", "space_group": "P-4m2", "property": "electric field gradients and quadrupole couplings", "method": {"name": "r²SCAN", "program": "dft", "known_error": "In our tests on 74 crystals, 83 quadrupole couplings of various elements lay typically 10% from the measured ones, and within 25% four times in five, though small ones can be far off."}, "notes": ["The gradients are for atoms at rest. Vzz is the tensor's principal value of largest size. A coupling is the size of eQVzz/h, for the isotope's tabulated quadrupole moment Q (Stone, IAEA, INDC(NDS)-0833, 2021). A site's number counts its element's sites in the structure's order."], "caution": "Some of these results are doubtful; see the notes after them.", "structure": {"cell": {"a": 4.193, "c": 10.564}, "sites": [["La", "2g", 0, 0.5, 0.2631], ["Rh", "1a", 0, 0, 0], ["Rh", "1b", 0.5, 0.5, 0], ["Rh", "2g", 0, 0.5, 0.6467], ["Pd", "1c", 0.5, 0.5, 0.5], ["As", "1d", 0, 0, 0.5], ["As", "2g", 0, 0.5, 0.8706]], "relaxed_in": "r²SCAN", "starting_structure": "a calculated one from the Alexandria database"}, "values": {"sites": {"La": {"Vzz_1e21_V_per_m2": 3.27, "asymmetry": 0.29, "isotope": "139La", "quadrupole_coupling_size_MHz": 16.3, "highest_NQR_line_MHz": 3.46}, "Rh1": {"Vzz_1e21_V_per_m2": -2.85, "asymmetry": 0.0}, "Rh2": {"Vzz_1e21_V_per_m2": -1.48, "asymmetry": 0.0}, "Rh3": {"Vzz_1e21_V_per_m2": 4.86, "asymmetry": 0.19}, "Pd": {"Vzz_1e21_V_per_m2": null}, "As1": {"Vzz_1e21_V_per_m2": -2.54, "asymmetry": 0.0, "Vzz_axis": "along c", "isotope": "75As", "quadrupole_coupling_size_MHz": 19.1, "highest_NQR_line_MHz": 9.55}, "As2": {"Vzz_1e21_V_per_m2": -6.9, "asymmetry": 0.23, "Vzz_axis": "along c (towards a neighbouring Rh)", "isotope": "75As", "quadrupole_coupling_size_MHz": 51.9, "highest_NQR_line_MHz": 26.2}}}, "ground_state": {"method": "r²SCAN", "program": "dft", "energy_above_hull_meV_per_atom": 62, "magnetic_order": "none"}, "notes_on_the_results": {"notes": ["In 10²¹ V/m², Vzz comes out as +1.88 (asymmetry 0.00) at Pd. That isn't given as a value, since it's what is left of large parts that cancel, on which our codes have disagreed.", "By Löwdin's projections, As1's p orbital along the axis of Vzz holds 1.20 electrons, and the two across it 1.22 each on average; As2's p orbital along the axis of Vzz holds 1.20 electrons, and the two across it 1.16 each on average. These counts move charge from anions to cations, so they compare only between sites with like neighbours, and to about 0.03 electron. In our tests an imbalance of under 0.2 electron followed the gradient poorly.", "At La, Rh1, Rh2 and Rh3, a coarser mesh of k-points may change the gradient by up to a quarter, or by 0.04 × 10²¹ V/m² where it is small."]}, "run_times": {"this_property": ["r²SCAN single point with electric field gradients (10 atoms, 2,250 k-points): 41 s on 16 vCPUs (AMD EPYC).", "r²SCAN single point with electric field gradients (10 atoms, 968 k-points): 57 s on 4 vCPUs (AMD EPYC).", "r²SCAN single point (10 atoms, 486 k-points): 56 s on 4 vCPUs (AMD EPYC).", "Together these used 18 vCPU-minutes."]}}